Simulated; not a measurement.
{"formula": "DyCr2Si2", "space_group": "I4/mmm", "property": "orbital make-up of the electronic states", "method": {"name": "r²SCAN, with Löwdin's projections of the states", "program": "our DFT code", "known_error": "In our tests on 61 crystals, our DFT code and VASP agreed within 0.05 eV on a centre and 1 point on a share nine times in ten, but another choice of orbitals often changes a share by 10 to 60% of itself, and typically moves a centre by 0.1 eV, or by 0.3 for an early metal's d and 0.7 for a metal's p."}, "notes": ["Our DFT code projects the states on free atoms' orbitals, made orthogonal by Löwdin's method, and our own script averages over energy, so counts and shares are approximate.", "A shell's centre is the mean energy of the middle 80% of its filled states, over all its element's atoms, and its marks are the means around their 10% and 90% points. Its count includes its share of the bonds, so a formally empty shell has one too.", "Energies are from the Fermi level, and states are counted down to −17 eV. A shell may have gaps between its marks, so its centre is a mean and needn't be a level. Weight in a distant band can pull a mark far out, and the centre too.", "Densities of states are of both spins, and are converged to about 5%, except beside narrow peaks and in dips. Those at the Fermi level are averaged over about 0.1 eV, so beside a steep edge they take in its tail.", "The rest of the states lies in shells that aren't named, such as most elements' outer s, or in no orbital, as between the atoms. Most metals' empty p shells aren't projected on, so their neighbours' counts and shares take in part of that weight.", "The d shell of Dy is wide enough to take in part of the neighbours' states, so its weight in the filled states and at the Fermi level can be too high.", "The remaining notes are on the crystal's structure and ground state.", "Dy is calculated as trivalent, with its 4f electrons held in the core, so their moment and levels are left out. Its PAW file is pslibrary's, regenerated with an added f projector that was set by agreement with VASP.", "r²SCAN can give a metal moments that are too large, or that the real one lacks, and can choose the wrong order.", "r²SCAN's large moments on Cr made several metals' volumes over 5% too large in our tests."], "structure": {"cell": {"a": 3.971, "c": 10.689}, "sites": [["Dy", "2a", 0, 0, 0], ["Cr", "4d", 0, 0.5, 0.25], ["Si", "4e", 0, 0, 0.3888]], "relaxed_in": "r²SCAN", "starting_structure": "a calculated one from the Materials Project"}, "values": {"filled_shells": {"Dy 5d": {"electrons_per_atom": 2.3, "centre_eV": -2.47, "lower_mark_eV": -7.5, "upper_mark_eV": -0.4}, "Cr 3d": {"electrons_per_atom": 5.0, "centre_eV": -1.99, "lower_mark_eV": -3.9, "upper_mark_eV": -0.7}, "Si 3p": {"electrons_per_atom": 3.1, "centre_eV": -3.04, "lower_mark_eV": -5.8, "upper_mark_eV": -1.0}}, "states_at_the_fermi_level_per_eV_per_atom": 0.42, "mean_states_per_eV_per_atom_in_ranges_from_the_fermi_level": {"−1.5 to 0 eV": 0.82, "−0.3 to 0 eV": 0.51, "0 to 0.3 eV": 0.26, "0 to 1.5 eV": 0.44}, "shares_at_the_fermi_level_percent": {"Cr 3d": 53, "Dy 5d": 19, "Si 3p": 18, "the rest": 9}, "states_at_the_fermi_level_per_eV_per_atom_of_its_element": {"Dy 5d": 0.41, "Cr 3d": 0.56, "Si 3p": 0.19}}, "ground_state": {"method": "r²SCAN", "program": "our DFT code", "energy_above_hull_meV_per_atom": 0, "magnetic_order_without_4f_moments": "antiferromagnetic"}, "notes_on_the_results": {"notes": ["Within 1.5 eV of the Fermi level the density of states, per eV and atom and averaged over about 0.1 eV, is highest (1.48) at −1.40 eV. It stays above half of that from −1.63 to −0.78 eV, which reaches beyond those 1.5 eV. Within 1.5 eV of the Fermi level it is lowest (0.18) at +0.45 eV."]}, "run_times": {"this_property": ["Our DFT code, r²SCAN single point with density of states (5 atoms, 10×10×10 k-mesh, 18×18×18 k-mesh for the density of states, spin-polarised): 37 s on 16 vCPUs (AMD EPYC)."]}}